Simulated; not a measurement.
{"formula": "RbVF4·2H2O", "space_group": "C2/c", "property": "electric field gradients and quadrupole couplings", "method": {"name": "r²SCAN+U (U = 1 eV on V)", "program": "dft", "known_error": "In our tests on 74 crystals, none a known magnet or with a U, 83 quadrupole couplings lay typically 10% from the measured ones, but small ones can be far off, and in four salts with nearly degenerate d orbitals Fe's Mössbauer splittings were mostly 1.6 to 3 times too large."}, "notes": ["The gradients are for atoms at rest. Vzz is the tensor's principal value of largest size. A coupling is the size of eQVzz/h, for the isotope's tabulated quadrupole moment Q (Stone, IAEA, INDC(NDS)-0833, 2021). A site's number counts its element's sites in the structure's order.", "The gradients are those of the magnetic state, whose order, uneven filling of the orbitals or slight distortion can give a site a gradient or an asymmetry that the structure's symmetry forbids. Where it makes a site's atoms differ, the largest is given. An NQR line leaves out the hyperfine field of that order, which would split it.", "Our tests had no ²H. Where water or a CH₃, NH₃ or NH₄ group turns, a measured coupling is an average, and can be far smaller.", "The remaining notes are on the crystal's structure and ground state.", "In our tests on five chlorides and bromides, the gap in r²SCAN with a U was up to 1.5 eV too narrow. We have tested no fluoride, whose gap may be several eV too narrow.", "r²SCAN+U can choose the wrong magnetic order, or give one to a crystal that really has none."], "caution": "The crystal's structure or ground state is in some doubt; see the notes after the results.", "structure": {"cell": {"a": 11.961, "b": 6.289, "c": 9.123, "beta": 124.83}, "sites": [["Rb", "4e", 0, 0.2208, 0.25], ["V", "4c", 0.25, 0.25, 0], ["O", "8f", 0.1291, 0.3667, 0.7402], ["H", "8f", 0.0483, 0.2819, 0.6523], ["H", "8f", 0.177, 0.4063, 0.6846], ["F", "8f", 0.0905, 0.1613, 0.9846], ["F", "8f", 0.2388, 0.4733, 0.5787]], "relaxed_in": "r²SCAN+U (U = 1 eV on V)", "starting_structure": "a measured one from the Crystallography Open Database"}, "values": {"sites": {"Rb": {"Vzz_1e21_V_per_m2": 4.07, "asymmetry": 0.32, "isotope": "87Rb", "quadrupole_coupling_size_MHz": 13.1, "highest_NQR_line_MHz": 6.68}, "V": {"Vzz_1e21_V_per_m2": -8.42, "asymmetry": 0.06, "Vzz_axis": "towards a neighbouring O", "isotope": "51V", "quadrupole_coupling_size_MHz": 10.6, "highest_NQR_line_MHz": 2.27}, "O": {"Vzz_1e21_V_per_m2": -12.3, "asymmetry": 0.71, "isotope": "17O", "quadrupole_coupling_size_MHz": 7.59, "highest_NQR_line_MHz": 2.11}, "H1": {"Vzz_1e21_V_per_m2": 3.05, "asymmetry": 0.14, "isotope": "2H", "quadrupole_coupling_size_MHz": 0.211, "highest_NQR_line_MHz": 0.165}, "H2": {"Vzz_1e21_V_per_m2": 3.0, "asymmetry": 0.13, "isotope": "2H", "quadrupole_coupling_size_MHz": 0.207, "highest_NQR_line_MHz": 0.162}, "F1": {"Vzz_1e21_V_per_m2": 5.42, "asymmetry": 0.26}, "F2": {"Vzz_1e21_V_per_m2": 6.33, "asymmetry": 0.61}}}, "ground_state": {"method": "r²SCAN+U", "program": "dft", "energy_above_hull_meV_per_atom": 0, "magnetic_order": "ferromagnetic", "kind_of_order_is_decided_in_this_method": false}, "notes_on_the_results": {"notes": ["Among the atoms of V, Vzz lies along 2 different directions.", "By Löwdin's projections, V's d orbitals hold 3.11 electrons, and dxy + dx²−y² − (dxz + dyz)/2 − dz² is −0.76, with z along the axis of Vzz. These counts move charge from anions to cations, so they compare only between sites with like neighbours, and to about 0.03 electron. A positive imbalance makes Vzz more positive, but uneven p orbitals, which aren't counted, often outweigh it.", "The remaining notes are on the crystal's structure and ground state.", "The magnetic order is undecided, since the lowest states are too close to rank with confidence.", "The electrons with a U may settle in several states, and this is the lowest that a search found in this cell."]}, "run_times": {"this_property": ["r²SCAN+U single point with electric field gradients (24 atoms, 144 k-points, spin-polarised): 29 s on 16 vCPUs (AMD EPYC).", "r²SCAN+U single point (24 atoms, 144 k-points, spin-polarised): 35 s on 16 vCPUs (AMD EPYC).", "Together these used 17 vCPU-minutes."]}}